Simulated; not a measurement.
{"formula": "C21H23NO5S", "space_group": "P1", "property": "relaxed structure and formation energy", "method": {"name": "r²SCAN+rVV10", "program": "dft", "known_error": "On molecular and organic crystals with hydrogen in our tests, none with a Hubbard U, it put 14 formation energies 0.1 eV per atom below their measured enthalpies, and made volumes 5% too small, on average. Its competing phases and elements may have used any of our builds. Put on one zero, their energies agreed within 0.13 meV per atom in nine of ten, but about one magnetic run in fifty ended in another state."}, "notes": ["The hull is built from a list of measured and predicted phases of these elements, in the same method. Most of those were relaxed by a learned potential and then loosely by DFT, which in a few left the potential's cell as it was.", "The formation energy leaves out zero-point energy, which matters with so much hydrogen, and in our tests those of compounds rich in N–H bonds lay 0.06 to 0.19 eV per atom below their measured enthalpies.", "The cohesive energy is relative to free atoms, and not to free molecules.", "An organic compound can lie far above the hull and still keep, since its bonds change only over high barriers.", "The groups are judged by their atoms' distances, and leave out bonds to metals.", "A label such as C1 counts that element's sites, in the structure's order.", "The formation energy is relative to graphite, H₂ molecules, O₂ molecules, N₂ molecules and orthorhombic S₈.", "Our list of phases has no other structure of this formula, so none was compared.", "In a crystal of molecules, the gap in r²SCAN+rVV10 was typically 35 to 45% narrower than by G₀W₀ in our tests."], "values": {"formation_energy_eV_per_atom": -0.194, "energy_above_hull_meV_per_atom": 218, "cohesive_energy_eV_per_atom": 4.86, "band_gap_eV": 3.16, "gap_is_direct": false, "least_direct_gap_eV": 3.18, "density_g_per_cm3": 1.37, "volume_Å3_per_atom": 9.55, "magnetic_order": "none", "covalent_groups_of_non_metals_per_formula_unit": {"C21H23NO5S": 1}, "dimensions_of_bonding": 0, "is_polar": true, "nearest_neighbours_Å": {"H–N": 1.02, "C–H": 1.08, "C–O": 1.21, "C–C": 1.38, "O–N": 1.41, "C–S": 1.77}, "neighbours": {"C1": "1 O at 1.21 Å, 1 C at 1.53 Å (O–C–C 122°) and 1 S at 1.78 Å", "C2": "2 C at 1.39 Å (121° apart) and 1 S at 1.77 Å", "C3, C13, C20 and C21": "3 H at 1.09 Å and 1 C at 1.51 to 1.52 Å", "C4, C7, C8, C10, C11, C14, C15, C16, C17 and C19": "1 H at 1.08 Å and 2 C at 1.38 to 1.40 Å (C–C–C 119 to 121°)", "C5": "1 O at 1.22 Å and 2 C at 1.48 and 1.55 Å", "C6 and C18": "1 O at 1.43 to 1.49 Å and 3 C at 1.51 to 1.55 Å", "C9": "3 C (2 at 1.40 and 1 at 1.48 Å)", "C12": "2 O at 1.21 and 1.33 Å and 1 N at 1.40 Å", "H1, H2, H3, H4, H5, H6, H7, H8, H9, H10, H12, H13, H14, H15, H16, H17, H18, H19, H20, H21, H22 and H23": "1 C at 1.08 to 1.09 Å", "H11": "1 N at 1.02 Å, facing 1 O at 2.07 Å (N–H···O 150°)", "O1": "1 N at 1.41 Å and 1 C at 1.43 Å (N–O–C 111°)", "O2, O4 and O5": "1 C at 1.21 to 1.22 Å", "O3": "2 C at 1.33 and 1.49 Å (120° apart)", "N": "1 H at 1.02 Å, 1 C at 1.40 Å and 1 O at 1.41 Å (C–N–O 112°)", "S": "2 C at 1.77 and 1.78 Å (101° apart)"}, "lowest_mixture_of_other_formulas": [{"formula": "C", "share_of_atoms": 0.368}, {"formula": "H2O", "space_group": "R-3", "share_of_atoms": 0.294, "formation_energy_eV_per_atom": -1.067, "structure_is_from": "the Materials Project"}, {"formula": "CH4", "space_group": "I-43m", "share_of_atoms": 0.221, "formation_energy_eV_per_atom": -0.258, "structure_is_from": "the Materials Project"}, {"formula": "(NH4)2S", "space_group": "Fm-3m", "share_of_atoms": 0.081, "formation_energy_eV_per_atom": -0.377, "structure_is_from": "OQMD"}, {"formula": "(NH4)2S5", "space_group": "P2_1/c", "share_of_atoms": 0.037, "formation_energy_eV_per_atom": -0.3, "structure_is_from": "the Materials Project"}], "energy_above_that_mixture_meV_per_atom": 218}, "structure": {"cell": {"a": 5.555, "b": 9.384, "c": 10.768, "alpha": 112.1, "beta": 97.53, "gamma": 104.64}, "sites": [["C", "1a", 0, 0, 0], ["C", "1a", 0.0095, 0.7587, 0.7593], ["C", "1a", 0.0002, 0.3363, 0.741], ["C", "1a", 0.0752, 0.7058, 0.532], ["C", "1a", 0.0936, 0.2794, 0.1884], ["C", "1a", 0.0934, 0.1037, 0.1569], ["C", "1a", 0.1742, 0.7744, 0.6746], ["C", "1a", 0.2661, 0.5417, 0.1777], ["C", "1a", 0.275, 0.3837, 0.1438], ["C", "1a", 0.4284, 0.6469, 0.1393], ["C", "1a", 0.451, 0.3327, 0.0705], ["C", "1a", 0.5086, 0.1264, 0.4174], ["C", "1a", 0.5544, 0.1564, 0.705], ["C", "1a", 0.6031, 0.595, 0.0665], ["C", "1a", 0.6149, 0.4392, 0.0333], ["C", "1a", 0.6509, 0.6042, 0.5595], ["C", "1a", 0.7478, 0.6726, 0.7023], ["C", "1a", 0.7785, 0.1852, 0.6409], ["C", "1a", 0.8139, 0.6214, 0.4746], ["C", "1a", 0.864, 0.0369, 0.5868], ["C", "1a", 0.9121, 0.0283, 0.2262], ["H", "1a", 0.0797, 0.3168, 0.8293], ["H", "1a", 0.1522, 0.3626, 0.6901], ["H", "1a", 0.1286, 0.5794, 0.2339], ["H", "1a", 0.2028, 0.7216, 0.4667], ["H", "1a", 0.3772, 0.8416, 0.7207], ["H", "1a", 0.4194, 0.7687, 0.1675], ["H", "1a", 0.3955, 0.0494, 0.6324], ["H", "1a", 0.4649, 0.2123, 0.0445], ["H", "1a", 0.4476, 0.5365, 0.5145], ["H", "1a", 0.4885, 0.2618, 0.7372], ["H", "1a", 0.6345, 0.2858, 0.3365], ["H", "1a", 0.6167, 0.1369, 0.7959], ["H", "1a", 0.6217, 0.6597, 0.769], ["H", "1a", 0.7322, 0.6761, 0.0359], ["H", "1a", 0.7541, 0.4008, 0.9789], ["H", "1a", 0.7046, 0.9293, 0.5147], ["H", "1a", 0.714, 0.0094, 0.1789], ["H", "1a", 0.7375, 0.5689, 0.3633], ["H", "1a", 0.9366, 0.9136, 0.2167], ["H", "1a", 0.9376, 0.0142, 0.6742], ["H", "1a", 0.9353, 0.4419, 0.7785], ["H", "1a", 0.9592, 0.1106, 0.3358], ["H", "1a", 1.0171, 0.0564, 0.5349], ["O", "1a", 0.3472, 0.0998, 0.196], ["O", "1a", 0.3795, 0.9891, 0.3917], ["O", "1a", 0.704, 0.2297, 0.5265], ["O", "1a", 0.8346, 0.0187, 0.929], ["O", "1a", 0.9405, 0.3283, 0.2493], ["N", "1a", 0.4676, 0.2083, 0.3357], ["S", "1a", 0.1481, 0.8474, 0.9397]], "relaxed_in": "r²SCAN+rVV10", "before_relaxation": {"source": "a measured one from the Crystallography Open Database", "space_group": "P1", "cell": {"a": 5.657, "b": 9.558, "c": 10.914, "alpha": 111.97, "beta": 98.33, "gamma": 104.66}, "sites": [["C", "1a", 0, 0, 0], ["C", "1a", 0.0013, 0.759, 0.7621], ["C", "1a", 0.0037, 0.3337, 0.735], ["C", "1a", 0.0672, 0.708, 0.5395], ["C", "1a", 0.092, 0.2732, 0.1883], ["C", "1a", 0.0935, 0.1012, 0.156], ["C", "1a", 0.1623, 0.7765, 0.6811], ["C", "1a", 0.2643, 0.5334, 0.1787], ["C", "1a", 0.2729, 0.3784, 0.145], ["C", "1a", 0.4216, 0.6374, 0.1428], ["C", "1a", 0.4442, 0.3311, 0.0733], ["C", "1a", 0.5082, 0.1243, 0.4148], ["C", "1a", 0.5652, 0.1572, 0.702], ["C", "1a", 0.5912, 0.587, 0.0701], ["C", "1a", 0.6019, 0.4363, 0.037], ["C", "1a", 0.6513, 0.6052, 0.5619], ["C", "1a", 0.7462, 0.6736, 0.7031], ["C", "1a", 0.784, 0.1853, 0.6374], ["C", "1a", 0.8131, 0.623, 0.4802], ["C", "1a", 0.8664, 0.0397, 0.5849], ["C", "1a", 0.915, 0.0254, 0.2234], ["H", "1a", 0.0663, 0.3212, 0.8175], ["H", "1a", 0.1401, 0.3492, 0.6904], ["H", "1a", 0.1473, 0.5669, 0.2272], ["H", "1a", 0.1778, 0.7199, 0.4836], ["H", "1a", 0.3378, 0.8353, 0.7221], ["H", "1a", 0.4154, 0.7426, 0.1672], ["H", "1a", 0.4245, 0.0619, 0.6357], ["H", "1a", 0.4528, 0.2266, 0.0493], ["H", "1a", 0.4759, 0.5463, 0.5209], ["H", "1a", 0.5084, 0.2505, 0.7286], ["H", "1a", 0.5132, 0.3096, 0.367], ["H", "1a", 0.6223, 0.1411, 0.7834], ["H", "1a", 0.636, 0.6616, 0.7591], ["H", "1a", 0.6993, 0.6576, 0.0435], ["H", "1a", 0.7192, 0.4035, 0.9884], ["H", "1a", 0.721, 0.9467, 0.5196], ["H", "1a", 0.7403, 0.0125, 0.1825], ["H", "1a", 0.7481, 0.5764, 0.3834], ["H", "1a", 0.928, 0.9204, 0.2091], ["H", "1a", 0.932, 0.0186, 0.662], ["H", "1a", 0.947, 0.4271, 0.7605], ["H", "1a", 0.9621, 0.0946, 0.3219], ["H", "1a", 0.9996, 0.0594, 0.5391], ["O", "1a", 0.3447, 0.0977, 0.1955], ["O", "1a", 0.3855, 0.9906, 0.3898], ["O", "1a", 0.7063, 0.2275, 0.5239], ["O", "1a", 0.8444, 0.0216, 0.9288], ["O", "1a", 0.9457, 0.3214, 0.249], ["N", "1a", 0.4677, 0.2047, 0.3349], ["S", "1a", 0.1368, 0.8456, 0.9421]]}}, "measured": ["Measured at 100 K: a = 5.657 Å, b = 9.558 Å, c = 10.914 Å, α = 111.97°, β = 98.33° and γ = 104.66° (Journal of the American Chemical Society, 2012; COD 4118905). The relaxed volume is 4.6% smaller. In the measured cell, the relaxed fractional coordinates put every atom but H within 0.10 Å of its measured place, and every H within 0.85 Å. A measured place of H is often rough, above all where it was found with X-rays, which hardly see H and put it too near the atom that it is bonded to."], "notes_on_the_results": {"notes": ["DFT reaches this structure both by itself and after a learned potential has taken the relaxation's first steps. No distortion of lower symmetry was looked for, except any that an order of spins or orbitals brings, so the crystal may be unstable against one.", "The strongest bonds, judged by their lengths, form separate C₂₁H₂₃O₅NS groups, and the shortest contact between those is H–O at 2.07 Å. Between atoms other than H it is O–N at 2.99 Å.", "No moments survive from a start with parallel spins.", "The band gap is indirect, from the zone-boundary point k = (0, 0.5, −0.5) to the zone-boundary point k = (0.5, −0.5, 0). The least direct gap lies at the zone-boundary point k = (0.5, 0, −0.5). Here k is in the reciprocal axes of the conventional cell."]}, "run_times": {"relaxation_and_ground_state": ["The learned potential PET-MAD, first guess at the structure, which DFT may not use (51 atoms): 78 s on 4 vCPUs (AMD EPYC).", "r²SCAN+rVV10 single point, 2 runs (51 atoms, 24 k-points, spin-polarised): 21 to 22 s each on 16 vCPUs (AMD EPYC).", "r²SCAN+rVV10 relaxation, 4 runs (51 atoms): from 20 s (16 k-points, 6 steps) to 43 s (24 k-points, 14 steps) on 16 vCPUs (AMD EPYC), summing to 2.1 min.", "r²SCAN+rVV10 single point with band energies, 3 runs (51 atoms, 24 k-points): from 15 s (bands at 15 k-points) to 38 s (bands at 114 k-points) on 16 vCPUs (AMD EPYC), summing to 86 s.", "Together these used 73 vCPU-minutes."]}}